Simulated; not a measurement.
{"formula": "RbSeH·H2O", "space_group": "Cmc2_1", "property": "spin–orbit splittings at the band edges", "method": {"name": "r²SCAN with spin–orbit coupling", "program": "dft", "known_error": "In our tests on 11 semiconductors with no atom heavier than tellurium, r²SCAN's split-off energies were typically 5% under the measured ones (in Carrier and Wei, arXiv:cond-mat/0403409), while its gaps are usually too narrow, and its spin splittings have had only one test against measurement (Sakano et al., arXiv:1205.3005)."}, "notes": ["The bands, and so the gap, were made self-consistent with spin–orbit coupling, with no atom moved.", "The remaining notes are on the crystal's structure and ground state.", "The gap in r²SCAN+rVV10 is typically 20 to 30% too narrow, by our tests."], "structure": {"cell": {"a": 4.932, "b": 12.561, "c": 6.688}, "sites": [["Rb", "4a", 0, 0.1428, 0], ["O", "4a", 0, 0.2127, 0.4347], ["H", "4a", 0, 0.3959, 0.2682], ["H", "8b", 0.155, 0.1665, 0.471], ["Se", "4a", 0, 0.4403, 0.0651]], "relaxed_in": "r²SCAN+rVV10", "starting_structure": "a calculated one, made by putting other elements into a structure from the Materials Project or the Crystallography Open Database and relaxing it with the learned potential PET-OMat"}, "values": {"r²SCAN_gap_without_the_coupling_eV": 3.58, "r²SCAN_gap_with_the_coupling_eV": 3.56, "valence_top_at": "Γ", "conduction_bottom_at": "Γ", "valence_spin_splitting_meV": 0, "valence_spin_splitting_coefficient_α_eV_Å": 0.05, "conduction_spin_splitting_meV": 0, "conduction_spin_splitting_coefficient_α_eV_Å": 0.05}, "ground_state": {"method": "r²SCAN+rVV10", "program": "dft", "energy_above_hull_meV_per_atom": 25, "magnetic_order": "none"}, "notes_on_the_results": {"notes": ["Without the coupling, neither edge is a threefold level that lies clear of the other bands, so no split-off energy is given.", "Spins at the valence edge: the band's two branches lie within 1 meV of each other. Near Γ they part by 2αk, with a linear coefficient α of 0.05 eV Å along [1 0 0] and next to nothing across it. The spins keep mostly to one axis, along [0 1 0]. Their component along it makes up 99% of their squared length, with each direction of k weighted by its splitting squared. Rashba's pattern makes up 41% of the spins' squared length, with the same weights.", "Spins at the conduction edge: the band's two branches lie within 1 meV of each other. Near Γ they part by 2αk, with a linear coefficient α of 0.05 eV Å across [0 0 1] and next to nothing along it. The spins circle round the point at right angles to k, in Rashba's pattern. Their component along any one axis makes up at most 55% of their squared length, with each direction of k weighted by its splitting squared. Rashba's pattern makes up 100% of the spins' squared length, with the same weights."]}, "run_times": {"this_property": ["r²SCAN single point, 2 runs (12 atoms): 14 s (48 k-points) and 26 s (192 k-points) on 4 vCPUs (Intel Xeon).", "r²SCAN single point with band energies, 2 runs (12 atoms, 48 k-points): 14 s (bands at 4 k-points) and 16 s (bands at 71 k-points) on 4 vCPUs.", "r²SCAN+SOC single point with band energies (12 atoms, 48 k-points, with a search for the band edges over many further k-points): 29 s on 16 vCPUs (Intel Xeon).", "Together these used 12 vCPU-minutes."]}}